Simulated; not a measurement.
{"formula": "Cd2GeP4", "space_group": "Pnma", "property": "point defect", "of": {"defect": "Si on P's site", "site": ["P", "4c", 0.0959, 0.25, 0.4168]}, "method": {"name": "r²SCAN supercell at one k-point, searched from several starting structures in PBEsol, corrected for its size, and set against HSE06's band edges", "program": "VASP 6.6.1, with our DFT code for the band edges and the permittivity, and pydefect 0.10.1 for the correction", "known_error": "Twenty-four acceptors' levels were 0.26 eV from measured ones on average, and mostly too deep; formation energies were 0.5 eV off for Schottky and Frenkel pairs, nearly all in halides, and a like calculation of neutral oxygen vacancies was 0.8 eV off."}, "notes": ["Charges from +1 to −1 were calculated, in a supercell of 56 atoms whose images lie 10.0 Å apart. There, at one mean-value k-point, away from Γ, VASP relaxed nine defect structures with PBEsol, and then, with r²SCAN, the best at each charge that the defect held. A relaxation stops, often at its first step in the second functional, once it is predicted to gain under 4 meV more in the first or 8 meV in the second, and that gain is counted. One that runs out of steps may have up to 50 meV left. The size correction (after Kumagai and Oba) uses a static permittivity of 13.5 to 15.4 by axis. Of three sites it is on the one that is lowest at a charge of −1, by 0.05 and 0.34 eV in PBEsol. Its other charges were started only there, and on another site its levels may differ.", "Only the nearest neighbours are listed, so longer bonds may be left out."], "caution": "Some of these results are doubtful; see the notes after them.", "values": {"host_band_gap_eV": 1.26, "stable_charges": [0, -1], "transition_levels": [{"charges": "0/-1", "above_valence_band_eV": 0.04, "below_conduction_band_eV": 1.22, "kind": "shallow acceptor"}], "formation_energy_with_fermi_level_at_valence_band_top_eV": {"0": 1.55, "-1": 1.59}, "formation_energy_with_fermi_level_in_mid_gap_eV": 0.96, "growth_for_these_energies": {"favours_the_defect": "most", "chemical_potentials_from_elements_at_0_K_eV": {"Si": -0.55, "P": -0.27}, "in_equilibrium_with": ["the phases into which the crystal would decompose, in its place", "solid CdP₂ from the Materials Project", "solid CdGeP₂ from the Materials Project", "solid Cd₃P₂ from the Materials Project", "solid Cd₂GeSiP₄ from our own calculations"]}}, "structure": {"cell": {"a": 7.056, "b": 7.043, "c": 12.35}, "sites": [["Cd", "8d", 0.0914, 0.0185, 0.1331], ["Ge", "4c", 0.418, 0.25, 0.9206], ["P", "4c", 0.0959, 0.25, 0.4168], ["P", "4c", 0.0992, 0.25, 0.9621], ["P", "8d", 0.0433, 0.5151, 0.6708]], "relaxed_in": "r²SCAN", "starting_structure": "a guess, made by putting other elements into another crystal's structure, and relaxing or resizing it with learned potentials"}, "ground_state": {"method": "r²SCAN", "program": "our DFT code", "energy_above_hull_meV_per_atom": 31, "magnetic_order": "none"}, "notes_on_the_results": {"notes": ["Aligned by the mean electrostatic potential, HSE06's valence-band top lies 0.24 eV below r²SCAN's, and its conduction-band bottom 0.16 eV above r²SCAN's, whose gap is 0.87 eV with the supercell's settings. Unless it is said below, a deep level stays put while those edges move, so its depth changes by that edge's shift.", "The level (0/−1) is shallow: no deeper state of its hole was found by a search that began in PBEsol, and a hydrogen-like model with a calculated band mass of 0.62 free-electron masses binds it by roughly 0.04 eV.", "At a charge of −1, it has 2 P at 2.28 Å and 1 Ge at 2.43 Å, where P had 2 P at 2.21 Å and 1 Ge at 2.37 Å.", "These energies put the crystal 31 meV per atom above its competing phases of other formulas, so it is taken as level with them, which narrows the chemical potentials' range or fixes them.", "The remaining notes are on the crystal's structure and ground state.", "At its size, the gap in r²SCAN is typically 20 to 40% too narrow, by our tests, and can be under half the real one."]}, "run_times": {"this_property": ["Our DFT code, r²SCAN single point (28 atoms, 18 k-points): 19 s on 4 vCPUs (AMD EPYC).", "Our DFT code, HSE06 single point with band energies (28 atoms, 24 k-points, bands at 6 k-points): 4.4 min on 32 vCPUs (AMD EPYC).", "Our DFT code, r²SCAN single point with band energies (28 atoms, 32 k-points, bands at 4 k-points): 36 s on 4 vCPUs (AMD EPYC).", "Our DFT code, r²SCAN DFPT Γ-point phonons, permittivity and Born charges with their ground state (28 atoms, 48 k-points, 320-point k-mesh for the density and further k-points of its own for the field's response): 7.6 min on 16 vCPUs (AMD EPYC).", "pydefect, finite-size charge corrections, 8 runs: 2 s each on 4 vCPUs (Intel Xeon), summing to 16 s.", "Its runs, timed or not, include those on the perfect crystal, and any on an element, but not those behind its hull of competing phases."]}}